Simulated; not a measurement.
{"formula": "Sc2Pd3Au2", "space_group": "C2/m", "property": "relaxed structure and formation energy", "method": {"name": "r²SCAN", "program": "dft", "known_error": "On alloys and other crystals with few anions or none in our tests, it missed measured formation enthalpies by 0.05 eV per atom and volumes by 1.5% on average. Its competing phases and elements may have used any of our builds. Put on one zero, their energies agreed within 0.13 meV per atom in nine of ten, but about one magnetic run in fifty ended in another state."}, "notes": ["A learned potential took the relaxation's first steps, and DFT finished it. No distortion of lower symmetry was looked for, except any that an order of spins or orbitals brings, so the crystal may be unstable against one.", "The values with spin–orbit coupling rest on a further run, with no atom moved. All the others leave it out.", "The hull is built from a list of measured and predicted phases of these elements, in the same method. Most of those were relaxed by a learned potential and then loosely by DFT, which in a few left the potential's cell as it was.", "In our tests the cohesive energies of 22 transition metals missed by 0.4 eV per atom on average, and a compound carries its elements' errors in proportion.", "The states at the Fermi level are averaged over about 0.1 eV.", "A label such as Pd1 counts that element's sites, in the structure's order.", "The formation energy is relative to hcp Sc (ferromagnetic in r²SCAN, unlike the real metal; the moments lower that metal by about 40 meV per Sc atom), fcc Pd (ferromagnetic in r²SCAN, unlike the real metal; the moments lower that metal by about 10 meV per Pd atom) and fcc Au.", "Our list of phases has no other structure of this formula, so none was compared."], "structure": {"cell": {"a": 9.214, "b": 3.929, "c": 6.546, "beta": 96.75}, "sites": [["Sc", "4i", 0.4196, 0, 0.2585], ["Pd", "2a", 0, 0, 0], ["Pd", "4i", 0.2861, 0, 0.8604], ["Au", "4i", 0.1371, 0, 0.4209]], "relaxed_in": "r²SCAN", "before_relaxation": {"source": "a calculated one from the Alexandria database", "space_group": "C2/m", "cell": {"a": 9.29, "b": 3.96, "c": 6.603, "beta": 96.83}, "sites": [["Sc", "4i", 0.4199, 0, 0.2583], ["Pd", "2a", 0, 0, 0], ["Pd", "4i", 0.2861, 0, 0.8605], ["Au", "4i", 0.1371, 0, 0.4214]]}}, "values": {"formation_energy_eV_per_atom": -0.847, "energy_above_hull_meV_per_atom": 43, "cohesive_energy_eV_per_atom": 4.73, "band_gap_eV": 0.0, "states_at_fermi_level_per_eV_per_atom": 0.4, "unenhanced_sommerfeld_coefficient_mJ_per_K2_per_mol_of_atoms": 0.93, "density_g_per_cm3": 11.33, "volume_Å3_per_atom": 16.81, "magnetic_order": "none", "formation_energy_with_spin_orbit_eV_per_atom": -0.857, "band_gap_with_spin_orbit_eV": 0.0, "states_at_fermi_level_with_spin_orbit_per_eV_per_atom": 0.39, "dimensions_of_bonding": 3, "is_polar": false, "nearest_neighbours_Å": {"Sc–Pd": 2.75, "Pd–Au": 2.84}, "neighbours": {"Sc": "6 Pd (3 at 2.75, 2 at 2.78 and 1 at 2.91 Å), 5 Au (2 at 2.92, 1 at 2.93 and 2 at 2.97 Å) and 1 Sc at 3.33 Å [cuboctahedron]", "Pd1": "4 Sc at 2.75 Å, 6 Pd (4 at 2.86 and 2 at 2.89 Å) and 2 Au at 2.89 Å [cuboctahedron]", "Pd2": "4 Sc (1 at 2.75, 2 at 2.78 and 1 at 2.91 Å), 5 Pd (2 at 2.82, 2 at 2.86 and 1 at 2.89 Å) and 3 Au (2 at 2.84 and 1 at 3.04 Å) [cuboctahedron]", "Au": "4 Pd (2 at 2.84, 1 at 2.89 and 1 at 3.04 Å), 3 Au (1 at 2.84 and 2 at 2.96 Å) and 5 Sc (2 at 2.92, 1 at 2.93 and 2 at 2.97 Å) [cuboctahedron]"}, "lowest_mixture_of_other_formulas": [{"formula": "Sc2Pd5Au", "space_group": "Pbam", "share_of_atoms": 0.61, "formation_energy_eV_per_atom": -0.895, "structure_is_from": "OQMD"}, {"formula": "ScAu2", "space_group": "I4/mmm", "share_of_atoms": 0.314, "formation_energy_eV_per_atom": -0.874, "structure_is_from": "the Materials Project"}, {"formula": "Sc3Pd5", "space_group": "Cmcm", "share_of_atoms": 0.076, "formation_energy_eV_per_atom": -0.917, "structure_is_from": "OQMD"}], "energy_above_that_mixture_meV_per_atom": 43}, "notes_on_the_results": {"notes": ["No lower state came from starting with parallel or opposed spins."]}, "run_times": {"relaxation_and_ground_state": ["The learned potential PET-MAD, first guess at the structure, which DFT may not use (7 atoms): 11 s on 4 vCPUs (AMD EPYC).", "r²SCAN single point, 8 runs (7 atoms): from 8 s (288 k-points, light settings) to 22 s (288 k-points, spin-polarised, light settings) on 4 vCPUs (AMD EPYC), summing to 1.9 min.", "r²SCAN single point, 5 runs: from 11 s (7 atoms, 784 k-points) to 20 s (14 atoms, 150 k-points, spin-polarised, light settings) on 16 vCPUs (AMD EPYC), summing to 67 s.", "r²SCAN relaxation (7 atoms, 360 k-points, 7 steps): 14 s on 16 vCPUs (AMD EPYC).", "r²SCAN single point with band energies (7 atoms, 400 k-points, bands at 533 k-points): 13 s on 16 vCPUs (AMD EPYC).", "r²SCAN single point with density of states (7 atoms, 192 k-points, 1,536-point k-mesh for the density of states): 10 s on 16 vCPUs (AMD EPYC).", "r²SCAN+SOC single point with density of states (7 atoms, 192 k-points, 1,536-point k-mesh for the density of states): 35 s on 16 vCPUs (AMD EPYC).", "Together these used 46 vCPU-minutes."]}}